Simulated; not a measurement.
{"formula": "GdAl2Si2", "space_group": "P-3m1", "property": "relaxed structure and formation energy", "method": {"name": "r²SCAN", "program": "dft", "known_error": "On alloys and other crystals with few anions or none in our tests, it missed measured formation enthalpies by 0.05 eV per atom and volumes by 1.5% on average."}, "notes": ["A learned potential took the relaxation's first steps, and DFT finished it. No distortion of lower symmetry was looked for, except any that an order of spins or orbitals brings, so the crystal may be unstable against one.", "The hull is built from a list of measured and predicted phases of these elements, in the same method. Most of those were relaxed by a learned potential and then loosely by DFT, which in a few left the potential's cell as it was.", "The states at the Fermi level are averaged over about 0.1 eV.", "The formation energy is relative to ferromagnetic hcp Gd, fcc Al and diamond Si.", "Our list of phases has no other structure of this formula, so none was compared.", "r²SCAN can choose the wrong magnetic order in a metal."], "caution": "Some of these results are doubtful; see the notes after them.", "values": {"formation_energy_eV_per_atom": -0.408, "energy_above_hull_meV_per_atom": 0, "cohesive_energy_eV_per_atom": 4.52, "band_gap_eV": 0.0, "states_at_fermi_level_per_eV_per_atom": 0.35, "unenhanced_sommerfeld_coefficient_mJ_per_K2_per_mol_of_atoms": 0.81, "density_g_per_cm3": 4.38, "volume_Å3_per_atom": 20.26, "magnetic_order": "ferromagnetic", "kind_of_order_is_decided_in_this_method": false, "net_moment_μB_per_formula_unit": 7.22, "dimensions_of_bonding": 3, "is_polar": false, "nearest_neighbours_Å": {"Al–Si": 2.5, "Gd–Si": 2.99}, "neighbours": {"Gd": "6 Si at 2.99 Å and 6 Al at 3.40 Å", "Al": "4 Si (3 at 2.50 and 1 at 2.52 Å), 3 Al at 3.06 Å and 3 Gd at 3.40 Å", "Si": "4 Al (3 at 2.50 and 1 at 2.52 Å) and 3 Gd at 2.99 Å"}, "shortest_distances_of_other_pairs_Å": {"Si–Si": 3.98}, "lowest_mixture_of_other_formulas": [{"formula": "GdAlSi", "space_group": "I4_1md", "share_of_atoms": 0.6, "formation_energy_eV_per_atom": -0.662, "structure_is_from": "the Materials Project"}, {"formula": "Al", "share_of_atoms": 0.2}, {"formula": "Si", "share_of_atoms": 0.2}], "energy_above_that_mixture_meV_per_atom": -11}, "measured": ["Measured at an unlisted temperature: a = 4.194 Å and c = 6.651 Å (Zeitschrift für Naturforschung B 37, 1514, 1982; COD 7222650). The relaxed volume is the same. In the measured cell, the relaxed fractional coordinates put every atom within 0.02 Å of its measured place.", "Measured: volume 20.26 Å³/atom (diffraction)."], "structure": {"cell": {"a": 4.185, "c": 6.677}, "sites": [["Gd", "1a", 0, 0, 0], ["Al", "2d", "1/3", "2/3", 0.359], ["Si", "2d", "1/3", "2/3", 0.7371]], "relaxed_in": "r²SCAN", "before_relaxation": {"source": "a measured one from the Crystallography Open Database", "space_group": "P-3m1", "cell": {"a": 4.194, "c": 6.651}, "sites": [["Gd", "1a", 0, 0, 0], ["Al", "2d", "1/3", "2/3", 0.3568], ["Si", "2d", "1/3", "2/3", 0.7383]]}}, "notes_on_the_results": {"notes": ["The relaxed crystal is itself among the listed phases, one from the Materials Project, and the Materials Project or the COD lists a sample in its space group.", "The magnetic order is undecided, since the lowest states are too close to rank with confidence."]}, "run_times": {"relaxation_and_ground_state": ["r²SCAN single point, 7 runs (spin-polarised): from 9 s (5 atoms, 144 k-points) to 45 s (5 atoms, 1,152 k-points) on 4 vCPUs, summing to 2.5 min.", "r²SCAN single point, 6 runs (spin-polarised): from 6 s (10 atoms, 288 k-points, light settings) to 55 s (20 atoms, 288 k-points) on 16 vCPUs, summing to 2.5 min.", "r²SCAN relaxation (5 atoms, 450 k-points, spin-polarised, 6 steps): 25 s on 16 vCPUs (AMD EPYC).", "r²SCAN single point with band energies (5 atoms, 1,152 k-points, bands at 258 k-points, spin-polarised): 16 s on 16 vCPUs (AMD EPYC).", "Together these used 61 vCPU-minutes."]}}